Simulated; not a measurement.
{"material": "Pb(111) on Ni₂Si(100) (Co₂Si structure)", "family": "metal films on silicides and a germanide", "design": {"metal": "Pb(111)", "substrate": "Ni2Si(100)"}, "interface": "Pb(111) on Ni₂Si(100) (Co₂Si structure)", "metal_structure": "fcc", "model": "A clean film on a clean face, at 0 K. It is strained to a common cell with at least six of its atoms to a layer, and never to a smaller one or a multiple of that, even where the two lattices match, so it usually meets the face at many different sites. The work of adhesion is the work to part them, or twice the metal's surface energy if that is less. The contact angle follows from it by the Young–Dupré equation.", "method": "r²SCAN+rVV10 with PAW at 450 eV, in the DFT code. The learned potential PET-MAD searched for the face's reconstruction and the film's placing, and DFT relaxed the lowest that it found, with the ceramic's lower half held and the film's outer layers rigid. There is no dipole correction. Each material's crystal and surface energy, and an insulator's band edges, were calculated once beforehand, and aren't among this design's timed runs.", "check_against_measurements": {"summary": "No measurement of wetting was found for these crystals, so the values are unchecked. On insulating oxides and halides, the same method's changes were 0.73 J/m² off, against 0.84 for predicting none.", "properties": {}}, "work_of_adhesion_J_per_m2": 0.93, "work_to_part_J_per_m2": 1.78, "work_to_part_before_sides_relax_J_per_m2": 2.18, "work_to_part_by_PET_MAD_J_per_m2": 1.49, "given_back_as_sides_relax_J_per_m2": {"film": 0.24, "ceramic": 0.15}, "contact_angle_degrees": 0, "metal_surface_energy_J_per_m2": 0.47, "ceramic_surface_energy_mean_of_both_faces_J_per_m2": 2.29, "first_layer_above_highest_ceramic_atom_angstrom": 1.84, "first_layer_to_nearest_ceramic_atom": {"Pb–Ni": {"least_angstrom": 2.57, "mean_angstrom": 2.71, "film_atoms": 12, "film_atoms_near_the_least": 12, "near_means_within_angstrom": 0.35}, "Pb–Si": {"least_angstrom": 2.89, "mean_angstrom": 3.16, "film_atoms": 12, "film_atoms_near_the_least": 9, "near_means_within_angstrom": 0.35}}, "in_the_top_angstrom_of_a_cell_of_the_bare_face": "2 Ni and 2 Si", "area_angstrom2": 129.2, "film_principal_strains": [0.0145, -0.0013], "angle_as_laid_between_film_shortest_in_plane_bond_and_face_shortest_repeat_degrees": 29.6, "k_mesh": [4, 2, 1], "crystals": ["Ni₂Si is indexed in Pnma, with a = 4.908 Å, b = 3.693 Å, c = 6.997 Å, as DFT relaxed it. It started from the Crystallography Open Database's entry 2310985, which PET-MAD relaxed first."], "structure_relaxed_by_PET_MAD": {"cell_angstrom": [[0.0, 6.997, 0.0], [-18.466, 0.0, 0.0], [0.0, 0.0, 30.884]], "elements": ["Ni", "Ni", "Ni", "Ni", "Ni", "Ni", "Ni", "Ni", "Ni", "Ni", "Si", "Si", "Si", "Si", "Si", "Si", "Si", "Si", "Si", "Si", "Ni", "Ni", "Ni", "Ni", "Ni", "Ni", "Ni", "Ni", "Ni", "Ni", "Ni", "Ni", "Ni", "Ni", "Ni", "Ni", "Ni", "Ni", "Ni", "Ni", "Si", "Si", "Si", "Si", "Si", "Si", "Si", "Si", "Si", "Si", "Ni", "Ni", "Ni", "Ni", "Ni", "Ni", "Ni", "Ni", "Ni", "Ni", "Ni", "Ni", "Ni", "Ni", "Ni", "Ni", "Ni", "Ni", "Ni", "Ni", "Si", "Si", "Si", "Si", "Si", "Si", "Si", "Si", "Si", "Si", "Ni", "Ni", "Ni", "Ni", "Ni", "Ni", "Ni", "Ni", "Ni", "Ni", "Ni", "Ni", "Ni", "Ni", "Ni", "Ni", "Ni", "Ni", "Ni", "Ni", "Si", "Si", "Si", "Si", "Si", "Si", "Si", "Si", "Si", "Si", "Ni", "Ni", "Ni", "Ni", "Ni", "Ni", "Ni", "Ni", "Ni", "Ni", "Pb", "Pb", "Pb", "Pb", "Pb", "Pb", "Pb", "Pb", "Pb", "Pb", "Pb", "Pb", "Pb", "Pb", "Pb", "Pb", "Pb", "Pb", "Pb", "Pb", "Pb", "Pb", "Pb", "Pb", "Pb", "Pb", "Pb", "Pb", "Pb", "Pb", "Pb", "Pb", "Pb", "Pb", "Pb", "Pb", "Pb", "Pb", "Pb", "Pb", "Pb", "Pb", "Pb", "Pb", "Pb", "Pb", "Pb", "Pb"], "positions_angstrom": [[-13.852, 2.156, 5.5], [-10.159, 2.156, 5.5], [-6.466, 2.156, 5.5], [-2.773, 2.156, 5.5], [-17.546, 2.156, 5.5], [-13.852, 6.636, 6.156], [-10.159, 6.636, 6.156], [-6.466, 6.636, 6.156], [-2.772, 6.636, 6.156], [-17.545, 6.636, 6.156], [-13.852, 4.346, 6.143], [-10.159, 4.346, 6.143], [-6.465, 4.346, 6.143], [-2.772, 4.346, 6.143], [-17.545, 4.346, 6.143], [-12.006, 0.926, 6.118], [-8.312, 0.926, 6.118], [-4.619, 0.926, 6.118], [-0.926, 0.926, 6.118], [-15.699, 0.926, 6.118], [-12.005, 3.131, 6.807], [-8.312, 3.131, 6.807], [-4.619, 3.131, 6.807], [-0.926, 3.131, 6.807], [-15.698, 3.131, 6.807], [-12.005, 5.539, 7.31], [-8.312, 5.539, 7.31], [-4.619, 5.539, 7.31], [-0.926, 5.539, 7.31], [-15.699, 5.539, 7.31], [-13.851, 1.484, 7.817], [-10.158, 1.484, 7.817], [-6.465, 1.484, 7.817], [-2.772, 1.484, 7.817], [-17.545, 1.484, 7.817], [-13.851, 3.96, 8.434], [-10.157, 3.96, 8.434], [-6.464, 3.96, 8.434], [-2.771, 3.96, 8.434], [-17.544, 3.96, 8.434], [-13.852, 6.26, 8.528], [-10.159, 6.26, 8.528], [-6.465, 6.26, 8.528], [-2.772, 6.26, 8.528], [-17.545, 6.26, 8.528], [-12.004, 2.696, 9.004], [-8.31, 2.696, 9.004], [-4.617, 2.696, 9.004], [-0.924, 2.696, 9.004], [-15.697, 2.696, 9.004], [-12.005, 0.438, 9.233], [-8.312, 0.438, 9.233], [-4.618, 0.438, 9.233], [-0.925, 0.438, 9.233], [-15.698, 0.438, 9.233], [-12.003, 4.945, 9.813], [-8.31, 4.945, 9.813], [-4.616, 4.945, 9.813], [-0.923, 4.945, 9.813], [-15.696, 4.945, 9.813], [-13.845, 1.982, 10.265], [-10.164, 1.993, 10.276], [-6.468, 1.977, 10.27], [-2.771, 1.961, 10.246], [-17.541, 1.984, 10.264], [-13.849, 6.523, 10.862], [-10.15, 6.528, 10.825], [-6.482, 6.52, 10.828], [-2.77, 6.508, 10.866], [-17.534, 6.528, 10.81], [-13.848, 4.247, 11.004], [-10.154, 4.259, 11.039], [-6.473, 4.244, 11.004], [-2.767, 4.222, 10.943], [-17.539, 4.248, 11.006], [-11.988, 0.722, 11.55], [-8.308, 0.715, 11.538], [-4.629, 0.709, 11.53], [-0.911, 0.71, 11.519], [-15.708, 0.716, 11.536], [-12.004, 3.015, 11.646], [-8.311, 3.018, 11.634], [-4.618, 3.006, 11.598], [-0.919, 3.006, 11.608], [-15.701, 3.016, 11.616], [-11.97, 5.482, 12.266], [-8.328, 5.498, 12.31], [-4.68, 5.473, 12.238], [-0.846, 5.483, 12.244], [-15.744, 5.49, 12.276], [-13.876, 1.404, 12.759], [-10.113, 1.384, 12.803], [-6.463, 1.382, 12.784], [-2.76, 1.423, 12.71], [-17.561, 1.387, 12.772], [-13.883, 3.841, 13.243], [-10.155, 3.857, 13.299], [-6.438, 3.836, 13.255], [-2.758, 3.841, 13.164], [-17.566, 3.844, 13.266], [-13.874, 6.111, 13.619], [-10.152, 6.063, 13.885], [-6.424, 6.046, 13.773], [-2.759, 6.113, 13.413], [-17.58, 6.05, 13.802], [-12.011, 2.625, 13.914], [-8.299, 2.596, 13.895], [-4.572, 2.623, 13.872], [-0.95, 2.621, 13.893], [-15.728, 2.598, 13.874], [-12.012, 0.336, 14.032], [-8.256, 0.33, 14.178], [-4.567, 0.34, 14.063], [-0.958, 0.35, 14.094], [-15.739, 0.341, 14.122], [-12.107, 4.845, 14.623], [-8.248, 4.799, 14.709], [-4.473, 4.839, 14.616], [-1.04, 4.844, 14.636], [-15.71, 4.832, 14.671], [-17.727, 4.569, 16.585], [-17.71, 8.173, 16.063], [-21.163, 6.729, 16.244], [-24.508, 4.622, 16.65], [-21.187, 10.389, 16.301], [-24.542, 8.177, 16.115], [-27.275, 6.541, 16.772], [-30.074, 4.849, 17.161], [-27.42, 10.06, 16.728], [-30.209, 8.146, 16.569], [-14.728, 6.617, 16.582], [-14.348, 10.272, 16.395], [-15.358, 4.804, 19.584], [-15.426, 8.336, 19.57], [-18.368, 6.559, 19.395], [-21.416, 4.845, 19.523], [-18.444, 10.045, 19.598], [-21.438, 8.287, 19.534], [-24.484, 6.56, 19.456], [-27.558, 4.771, 19.755], [-24.458, 10.014, 19.594], [-27.57, 8.282, 19.735], [-30.794, 6.624, 19.748], [-30.766, 9.987, 19.719], [-13.326, 4.823, 22.523], [-13.326, 8.321, 22.523], [-16.403, 6.572, 22.523], [-19.481, 4.823, 22.523], [-16.403, 10.07, 22.523], [-19.481, 8.321, 22.523], [-22.559, 6.572, 22.523], [-25.636, 4.823, 22.523], [-22.559, 10.07, 22.523], [-25.636, 8.321, 22.523], [-28.714, 6.572, 22.523], [-28.714, 10.07, 22.523], [-17.429, 4.823, 25.384], [-17.429, 8.321, 25.384], [-20.507, 6.572, 25.384], [-23.585, 4.823, 25.384], [-20.507, 10.071, 25.384], [-23.585, 8.321, 25.384], [-26.662, 6.572, 25.384], [-29.74, 4.823, 25.384], [-26.662, 10.071, 25.384], [-29.74, 8.321, 25.384], [-14.352, 6.572, 25.384], [-14.352, 10.071, 25.384]]}, "structure_relaxed_by_DFT": {"cell_angstrom": [[0.0, 6.997, 0.0], [-18.466, 0.0, 0.0], [0.0, 0.0, 30.884]], "elements": ["Ni", "Ni", "Ni", "Ni", "Ni", "Ni", "Ni", "Ni", "Ni", "Ni", "Si", "Si", "Si", "Si", "Si", "Si", "Si", "Si", "Si", "Si", "Ni", "Ni", "Ni", "Ni", "Ni", "Ni", "Ni", "Ni", "Ni", "Ni", "Ni", "Ni", "Ni", "Ni", "Ni", "Ni", "Ni", "Ni", "Ni", "Ni", "Si", "Si", "Si", "Si", "Si", "Si", "Si", "Si", "Si", "Si", "Ni", "Ni", "Ni", "Ni", "Ni", "Ni", "Ni", "Ni", "Ni", "Ni", "Ni", "Ni", "Ni", "Ni", "Ni", "Ni", "Ni", "Ni", "Ni", "Ni", "Si", "Si", "Si", "Si", "Si", "Si", "Si", "Si", "Si", "Si", "Ni", "Ni", "Ni", "Ni", "Ni", "Ni", "Ni", "Ni", "Ni", "Ni", "Ni", "Ni", "Ni", "Ni", "Ni", "Ni", "Ni", "Ni", "Ni", "Ni", "Si", "Si", "Si", "Si", "Si", "Si", "Si", "Si", "Si", "Si", "Ni", "Ni", "Ni", "Ni", "Ni", "Ni", "Ni", "Ni", "Ni", "Ni", "Pb", "Pb", "Pb", "Pb", "Pb", "Pb", "Pb", "Pb", "Pb", "Pb", "Pb", "Pb", "Pb", "Pb", "Pb", "Pb", "Pb", "Pb", "Pb", "Pb", "Pb", "Pb", "Pb", "Pb", "Pb", "Pb", "Pb", "Pb", "Pb", "Pb", "Pb", "Pb", "Pb", "Pb", "Pb", "Pb", "Pb", "Pb", "Pb", "Pb", "Pb", "Pb", "Pb", "Pb", "Pb", "Pb", "Pb", "Pb"], "positions_angstrom": [[-13.852, 2.156, 5.5], [-10.159, 2.156, 5.5], [-6.466, 2.156, 5.5], [-2.773, 2.156, 5.5], [-17.546, 2.156, 5.5], [-13.852, 6.636, 6.156], [-10.159, 6.636, 6.156], [-6.466, 6.636, 6.156], [-2.772, 6.636, 6.156], [-17.545, 6.636, 6.156], [-13.852, 4.346, 6.143], [-10.159, 4.346, 6.143], [-6.465, 4.346, 6.143], [-2.772, 4.346, 6.143], [-17.545, 4.346, 6.143], [-12.006, 0.926, 6.118], [-8.312, 0.926, 6.118], [-4.619, 0.926, 6.118], [-0.926, 0.926, 6.118], [-15.699, 0.926, 6.118], [-12.005, 3.131, 6.807], [-8.312, 3.131, 6.807], [-4.619, 3.131, 6.807], [-0.926, 3.131, 6.807], [-15.698, 3.131, 6.807], [-12.005, 5.539, 7.31], [-8.312, 5.539, 7.31], [-4.619, 5.539, 7.31], [-0.926, 5.539, 7.31], [-15.699, 5.539, 7.31], [-13.851, 1.484, 7.817], [-10.158, 1.484, 7.817], [-6.465, 1.484, 7.817], [-2.772, 1.484, 7.817], [-17.545, 1.484, 7.817], [-13.851, 3.96, 8.434], [-10.157, 3.96, 8.434], [-6.464, 3.96, 8.434], [-2.771, 3.96, 8.434], [-17.544, 3.96, 8.434], [-13.852, 6.26, 8.528], [-10.159, 6.26, 8.528], [-6.465, 6.26, 8.528], [-2.772, 6.26, 8.528], [-17.545, 6.26, 8.528], [-12.004, 2.696, 9.004], [-8.31, 2.696, 9.004], [-4.617, 2.696, 9.004], [-0.924, 2.696, 9.004], [-15.697, 2.696, 9.004], [-12.005, 0.438, 9.233], [-8.312, 0.438, 9.233], [-4.618, 0.438, 9.233], [-0.925, 0.438, 9.233], [-15.698, 0.438, 9.233], [-12.003, 4.945, 9.813], [-8.31, 4.945, 9.813], [-4.616, 4.945, 9.813], [-0.923, 4.945, 9.813], [-15.696, 4.945, 9.813], [-13.846, 2.041, 10.276], [-10.161, 2.04, 10.288], [-6.468, 2.032, 10.278], [-2.769, 2.015, 10.261], [-17.54, 2.037, 10.274], [-13.846, 6.553, 10.829], [-10.153, 6.552, 10.817], [-6.475, 6.549, 10.817], [-2.767, 6.54, 10.853], [-17.532, 6.554, 10.809], [-13.848, 4.297, 11.038], [-10.157, 4.301, 11.052], [-6.468, 4.291, 11.026], [-2.767, 4.269, 10.975], [-17.537, 4.293, 11.031], [-11.991, 0.757, 11.524], [-8.306, 0.757, 11.495], [-4.625, 0.75, 11.502], [-0.91, 0.753, 11.496], [-15.699, 0.756, 11.501], [-12.003, 3.05, 11.641], [-8.309, 3.061, 11.625], [-4.616, 3.044, 11.606], [-0.917, 3.045, 11.613], [-15.698, 3.055, 11.623], [-11.982, 5.534, 12.265], [-8.318, 5.561, 12.312], [-4.667, 5.532, 12.246], [-0.857, 5.538, 12.252], [-15.71, 5.553, 12.288], [-13.878, 1.393, 12.756], [-10.102, 1.373, 12.784], [-6.466, 1.377, 12.765], [-2.761, 1.425, 12.721], [-17.544, 1.389, 12.756], [-13.872, 3.855, 13.247], [-10.139, 3.866, 13.266], [-6.435, 3.858, 13.24], [-2.756, 3.864, 13.175], [-17.553, 3.868, 13.255], [-13.87, 6.108, 13.719], [-10.137, 6.08, 13.85], [-6.427, 6.072, 13.776], [-2.757, 6.132, 13.47], [-17.563, 6.079, 13.778], [-12.0, 2.633, 13.896], [-8.285, 2.61, 13.864], [-4.581, 2.646, 13.87], [-0.935, 2.649, 13.883], [-15.718, 2.621, 13.873], [-12.001, 0.353, 14.027], [-8.248, 0.356, 14.221], [-4.577, 0.373, 14.083], [-0.937, 0.384, 14.103], [-15.735, 0.373, 14.162], [-12.056, 4.837, 14.608], [-8.25, 4.804, 14.695], [-4.486, 4.849, 14.616], [-1.011, 4.86, 14.636], [-15.709, 4.837, 14.684], [-17.709, 4.499, 16.594], [-17.716, 8.13, 16.125], [-21.122, 6.814, 16.278], [-24.509, 4.533, 16.649], [-21.153, 10.469, 16.348], [-24.465, 8.118, 16.229], [-27.239, 6.515, 16.776], [-30.036, 4.823, 17.132], [-27.386, 9.982, 16.687], [-30.199, 8.118, 16.576], [-14.764, 6.631, 16.639], [-14.359, 10.275, 16.446], [-15.361, 4.78, 19.558], [-15.46, 8.303, 19.602], [-18.406, 6.608, 19.338], [-21.448, 4.837, 19.466], [-18.467, 10.095, 19.593], [-21.481, 8.253, 19.609], [-24.543, 6.636, 19.361], [-27.598, 4.755, 19.706], [-24.496, 10.093, 19.616], [-27.598, 8.29, 19.738], [-30.807, 6.647, 19.67], [-30.795, 9.976, 19.663], [-13.323, 4.817, 22.429], [-13.323, 8.315, 22.429], [-16.4, 6.566, 22.429], [-19.478, 4.817, 22.429], [-16.4, 10.064, 22.429], [-19.478, 8.315, 22.429], [-22.556, 6.566, 22.429], [-25.634, 4.817, 22.429], [-22.556, 10.064, 22.429], [-25.634, 8.315, 22.429], [-28.711, 6.566, 22.429], [-28.711, 10.064, 22.429], [-17.426, 4.817, 25.289], [-17.426, 8.315, 25.289], [-20.504, 6.566, 25.289], [-23.582, 4.817, 25.289], [-20.504, 10.064, 25.289], [-23.582, 8.315, 25.289], [-26.659, 6.566, 25.289], [-29.737, 4.817, 25.289], [-26.659, 10.064, 25.289], [-29.737, 8.315, 25.289], [-14.349, 6.566, 25.289], [-14.349, 10.064, 25.289]]}, "work_of_adhesion_is_capped": "The calculated work to part is larger than the metal's own work of cohesion, so the work of adhesion is the latter. The work to part is the interface's, and a margin of under about 0.1 J/m² doesn't settle which would break first.", "run_times": ["search of a film's placings with PET-MAD (168 atoms): 103 s on 16 vCPUs (AMD EPYC).", "r²SCAN+rVV10 relaxation of a slab, 5 runs (48 to 168 atoms): 49 to 1,034 s each on 16 vCPUs (AMD EPYC)."]}